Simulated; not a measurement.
{"material": "Pnma TiSi(001) on Pmmn Cu₃Sn(001)", "family": "joints between two conductors", "design": {"substrate": "Cu3Sn", "film": "TiSi", "fit": 1}, "method": "One abrupt interface between two stoichiometric slabs in vacuum, at 0 K, with the film strained to the substrate. Indices are on the axes of each space group's standard setting. Each crystal was relaxed beforehand in r²SCAN+rVV10 in VASP. The learned potential PET-MAD ranked its faces and endings, and with D3 chose the arrangement, and but for magnetic metals and some other magnets set the film's thinning and inner displacements and each slab's far face, which DFT holds as they are. r²SCAN+rVV10 in our DFT code (PAW, 480 eV, dipole correction) relaxed up to 6 Å on each side of the interface, and the same atoms of each slab alone, for up to three pairs of endings. The values are those of the pair with the highest work of separation less the cost of its two cuts, which is the potential's less what the bare slabs gain in DFT.", "check_against_measurements": {"summary": "The works were compared with published values for 30 pairs. The 6 pairs of solid elements, whose values rest on estimated surface energies, were 0.27 J/m² off (root mean square), but the 24 of a metal on a carbide, nitride or boride, mostly measured as liquid drops and then raised by 28% (the median by which the solid metals' calculated surface energies exceed their liquids' measured surface tensions), were 1.3 J/m² too high on average, and their differences hardly beat predicting none (1.15 against 1.26 J/m²). The work functions of 41 faces, nearly all of elements, were 0.31 eV off, and 0.11 eV too low on average. Works between other compounds, and the distance, are unchecked. About a fifth of the library was added after this comparison: most of its magnets, ordered alloys and semimetals, every crystal of over 24 atoms, and those with Pr, Nd or a noble gas.", "properties": {"work of separation": {"bar": "missed, with an error in a change of 1.18 J/m², against a bar of 0.45 and 1.44 for predicting no change", "least_change_taken_as_resolved": "1.45 J/m²"}, "contact potential": {"bar": "missed, with an error in a change of 0.41 eV, against a bar of 0.30 and 0.82 for predicting no change", "least_change_taken_as_resolved": "0.45 eV"}}}, "warnings": ["Nothing tests how far the two crystals would react in time, or whether this interface could be grown. Other faces, endings or oxygen contents can give very different values."], "caution": "Some of these results are doubtful; see the notes after them.", "substrate": {"formula": "Cu3Sn", "space_group": "Pmmn", "lattice_lengths_A": [4.282, 5.459, 4.757], "face": "(001)", "cells_in_the_ending": 1, "outer_planes_before_relaxing": "CuSn, Cu₂ at 0.9 Å, Cu₂ at 2.4 Å", "on_the_relaxed_bare_face": "each element's outermost atom lies at a depth of 0.0 Å for Sn and 0.4 Å for Cu", "bare_work_function_eV": 4.6}, "film": {"formula": "TiSi", "space_group": "Pnma", "lattice_lengths_A": [6.5, 3.627, 4.988], "face": "(001)", "cells_in_the_ending": 1, "outer_planes_before_relaxing": "TiSi, TiSi at 1.2 Å, TiSi at 2.5 Å", "on_the_relaxed_bare_face": "each element's outermost atom lies at a depth of 0.0 Å for Si and 0.1 Å for Ti", "note": "The lattice lengths are the unstrained crystal's, and the bare levels the strained film's.", "bare_work_function_eV": 4.06}, "fit": "4 cells of TiSi(001) on 4 of Cu₃Sn(001), with [010] along [110], in 93.5 Å² and 176 atoms; the film is strained by +3.7% and −4.4% in the plane and +0.4% along its normal", "values": {"work_of_separation_J_per_m2": 2.17, "shortest_distance_across_A": 2.21, "contact_potential_eV": -0.54}, "standard_errors": {}, "definitions": {"work_of_separation_J_per_m2": "The energy to part the interface into two relaxed slabs, with the film still strained.", "shortest_distance_across_A": "The shortest distance between an atom of the substrate and one of the film.", "contact_potential_eV": "The film's work function less the substrate's, on the bare faces that join."}, "search": ["the learned potential PET-MAD, with D3's dispersion, relaxed 32 placings, and has a work of separation of 2.53 J/m² for this one", "Cu₃Sn ends, before relaxing and in one cell of its face, in CuSn, Cu₂ at 0.9 Å, Cu₂ at 2.4 Å", "TiSi ends, before relaxing and in one cell of its face, in TiSi, TiSi at 1.2 Å, TiSi at 2.5 Å"], "other_endings": [], "bonding": "shortest distance across 2.21 Å (Si–Cu, the film's atom first); contacts within 1.17 times their covalent radii and 0.7 Å of both atoms' shortest: Si–Cu 15.0 per nm² at 2.21–2.56 Å, Ti–Cu 16.0 per nm² at 2.54–3.13 Å, Ti–Sn 7.5 per nm² at 2.76–3.23 Å, Si–Sn 3.2 per nm² at 2.83–2.84 Å", "structure": {"cell_A": [[4.282, 5.459, 0.0], [-8.564, 10.919, 0.0], [0.0, 0.0, 40.32]], "symbols": "Sn Cu Cu Cu Cu Cu Cu Sn Sn Cu Cu Cu Cu Cu Cu Sn Sn Cu Cu Cu Cu Cu Cu Sn Sn Cu Cu Cu Cu Cu Cu Sn Sn Cu Cu Cu Cu Cu Cu Sn Sn Cu Cu Cu Cu Cu Cu Sn Sn Cu Cu Cu Cu Cu Cu Sn Sn Cu Cu Cu Cu Cu Cu Sn Sn Cu Cu Cu Cu Cu Cu Sn Sn Cu Cu Cu Cu Cu Cu Sn Sn Cu Cu Cu Cu Cu Cu Sn Sn Cu Cu Cu Cu Cu Cu Sn Ti Si Si Ti Ti Si Si Ti Ti Si Si Ti Ti Si Si Ti Ti Si Si Ti Ti Si Si Ti Ti Si Si Ti Ti Si Si Ti Ti Si Si Ti Ti Si Si Ti Ti Si Si Ti Ti Si Si Ti Ti Si Si Ti Ti Si Si Ti Ti Si Si Ti Ti Si Si Ti Ti Si Si Ti Ti Si Si Ti Ti Si Si Ti Ti Si Si Ti", "substrate_atoms": 96, "positions_from_the_learned_potential_A": [[-2.14, 5.46, 7.38], [-2.14, 8.19, 7.79], [-4.28, 9.53, 8.31], [-4.28, 6.85, 8.31], [-2.14, 9.61, 9.83], [-2.14, 6.77, 9.83], [-0.0, 10.92, 10.45], [-4.28, 8.19, 10.69], [-2.14, 5.46, 12.19], [-2.14, 8.19, 12.38], [-4.28, 9.54, 13.07], [-4.28, 6.84, 13.07], [-2.14, 9.57, 14.55], [-2.14, 6.81, 14.55], [-0.01, 10.89, 15.23], [-4.29, 8.15, 15.41], [-2.1, 5.39, 16.9], [-2.12, 8.15, 16.96], [-4.25, 9.54, 17.73], [-4.37, 6.91, 17.92], [-1.26, 10.82, 19.69], [-0.99, 6.65, 20.9], [-2.83, 5.65, 19.41], [-2.69, 8.32, 19.5], [-2.14, 10.92, 7.38], [-2.14, 13.65, 7.79], [-4.28, 14.99, 8.31], [-4.28, 12.31, 8.31], [-6.42, 9.61, 9.83], [-2.14, 12.23, 9.83], [-4.28, 10.92, 10.45], [-4.28, 13.65, 10.69], [-2.14, 10.92, 12.19], [-6.42, 8.19, 12.38], [-4.28, 15.0, 13.07], [-4.28, 12.3, 13.07], [-6.42, 9.57, 14.55], [-2.14, 12.27, 14.55], [-4.24, 10.89, 15.21], [-4.29, 13.61, 15.38], [-2.15, 10.97, 17.0], [-2.16, 13.63, 17.09], [-4.32, 15.02, 17.54], [-4.27, 12.28, 17.9], [-6.35, 9.74, 18.93], [-5.46, 7.84, 20.04], [-4.02, 10.79, 20.14], [-3.9, 13.58, 20.21], [-6.42, 10.92, 7.38], [-6.42, 13.65, 7.79], [-0.0, 4.07, 8.31], [0.0, 1.39, 8.31], [2.14, 4.15, 9.83], [-6.42, 12.23, 9.83], [4.28, 5.46, 10.45], [0.0, 2.73, 10.69], [-6.42, 10.92, 12.19], [2.14, 2.73, 12.38], [0.0, 4.08, 13.07], [-0.0, 1.38, 13.07], [2.14, 4.11, 14.55], [-6.42, 12.27, 14.55], [4.23, 5.48, 15.23], [-0.03, 2.78, 15.4], [-6.38, 11.02, 16.8], [2.13, 2.82, 17.08], [-0.05, 4.05, 17.85], [0.01, 1.35, 17.55], [-8.44, 10.78, 19.64], [-6.34, 12.24, 19.34], [-6.36, 10.51, 21.12], [1.96, 3.95, 19.54], [2.14, 5.46, 7.38], [2.14, 8.19, 7.79], [-0.0, 9.53, 8.31], [0.0, 6.85, 8.31], [-2.14, 4.15, 9.83], [2.14, 6.77, 9.83], [-0.0, 5.46, 10.45], [0.0, 8.19, 10.69], [2.14, 5.46, 12.19], [2.14, 8.19, 12.38], [0.0, 9.54, 13.07], [0.0, 6.84, 13.07], [-2.14, 4.11, 14.55], [2.14, 6.81, 14.55], [0.01, 5.46, 15.23], [0.07, 8.17, 15.5], [2.0, 5.74, 17.03], [-2.16, 2.79, 18.29], [-0.02, 9.59, 17.75], [-0.19, 6.92, 18.28], [-1.02, 4.29, 20.32], [-0.18, 2.17, 19.76], [1.68, 6.56, 20.18], [0.5, 8.88, 20.35], [0.59, 7.41, 32.82], [-1.87, 7.11, 32.94], [0.89, 5.0, 32.01], [3.47, 5.21, 31.75], [-1.07, 6.49, 30.5], [1.49, 6.72, 30.43], [-4.41, 15.6, 29.38], [1.61, 4.45, 29.3], [0.77, 7.27, 28.03], [-1.79, 7.04, 27.93], [0.89, 4.99, 26.9], [3.43, 5.23, 26.82], [-1.07, 6.5, 25.56], [1.48, 6.73, 25.44], [-4.44, 15.57, 24.45], [1.57, 4.47, 24.25], [0.8, 7.28, 23.04], [-1.77, 7.05, 23.03], [0.75, 5.05, 21.84], [3.36, 5.21, 21.93], [-1.55, 4.68, 32.82], [0.27, 9.84, 32.94], [-1.25, 2.27, 32.01], [1.32, 2.48, 31.75], [1.07, 9.22, 30.5], [-0.65, 3.99, 30.43], [-6.55, 12.87, 29.38], [-0.53, 1.72, 29.3], [-1.37, 4.54, 28.03], [0.36, 9.77, 27.93], [-1.25, 2.26, 26.9], [1.29, 2.49, 26.82], [1.08, 9.23, 25.56], [-0.66, 4.0, 25.44], [-6.54, 12.89, 24.46], [-0.54, 1.72, 24.28], [-1.37, 4.54, 23.09], [0.37, 9.78, 23.02], [-1.27, 2.31, 21.85], [1.28, 2.48, 21.92], [-4.76, 11.5, 32.82], [-7.22, 11.2, 32.94], [-4.46, 9.09, 32.01], [-1.89, 9.31, 31.75], [-6.42, 10.59, 30.5], [-3.86, 10.81, 30.43], [-1.19, 8.78, 29.38], [-3.75, 8.54, 29.3], [-4.58, 11.36, 28.03], [-7.14, 11.13, 27.93], [-4.46, 9.08, 26.9], [-1.92, 9.32, 26.83], [-6.43, 10.58, 25.55], [-3.87, 10.82, 25.44], [-1.19, 8.8, 24.47], [-3.76, 8.56, 24.26], [-4.53, 11.33, 23.04], [-7.17, 11.13, 23.08], [-4.5, 9.09, 21.83], [-1.94, 9.35, 21.97], [-2.62, 14.23, 32.82], [-5.08, 13.93, 32.94], [-2.32, 11.82, 32.01], [-4.03, 6.58, 31.75], [-4.28, 13.32, 30.5], [-6.0, 8.08, 30.43], [-3.34, 6.05, 29.38], [-1.6, 11.27, 29.3], [-6.72, 8.63, 28.03], [-5.0, 13.86, 27.93], [-2.32, 11.81, 26.9], [-4.06, 6.59, 26.82], [-4.27, 13.3, 25.55], [-6.01, 8.09, 25.43], [-3.35, 6.06, 24.45], [-1.63, 11.29, 24.24], [-6.7, 8.56, 23.04], [-4.99, 13.83, 22.95], [-2.27, 11.8, 21.71], [-3.95, 6.54, 21.82]], "relaxed_positions_A": [[-2.14, 5.46, 7.38], [-2.14, 8.19, 7.79], [-4.28, 9.53, 8.31], [-4.28, 6.85, 8.31], [-2.14, 9.61, 9.83], [-2.14, 6.77, 9.83], [-0.0, 10.92, 10.45], [-4.28, 8.19, 10.69], [-2.14, 5.46, 12.19], [-2.14, 8.19, 12.38], [-4.28, 9.54, 13.07], [-4.28, 6.84, 13.07], [-2.14, 9.57, 14.55], [-2.14, 6.81, 14.55], [0.0, 10.9, 15.2], [-4.29, 8.15, 15.44], [-2.09, 5.41, 16.92], [-2.1, 8.17, 17.0], [-4.24, 9.56, 17.78], [-4.38, 6.91, 17.97], [-1.26, 10.84, 19.73], [-1.01, 6.62, 20.97], [-2.82, 5.62, 19.45], [-2.72, 8.29, 19.56], [-2.14, 10.92, 7.38], [-2.14, 13.65, 7.79], [-4.28, 14.99, 8.31], [-4.28, 12.31, 8.31], [-6.42, 9.61, 9.83], [-2.14, 12.23, 9.83], [-4.28, 10.92, 10.45], [-4.28, 13.65, 10.69], [-2.14, 10.92, 12.19], [-6.42, 8.19, 12.38], [-4.28, 15.0, 13.07], [-4.28, 12.3, 13.07], [-6.42, 9.57, 14.55], [-2.14, 12.27, 14.55], [-4.25, 10.88, 15.19], [-4.28, 13.61, 15.41], [-2.15, 10.96, 16.99], [-2.16, 13.62, 17.11], [-4.33, 15.01, 17.57], [-4.27, 12.28, 17.93], [-6.34, 9.73, 18.96], [-5.46, 7.84, 20.1], [-4.03, 10.81, 20.2], [-3.88, 13.6, 20.25], [-6.42, 10.92, 7.38], [-6.42, 13.65, 7.79], [0.0, 4.07, 8.31], [0.0, 1.39, 8.31], [2.14, 4.15, 9.83], [-6.42, 12.23, 9.83], [4.28, 5.46, 10.45], [0.0, 2.73, 10.69], [-6.42, 10.92, 12.19], [2.14, 2.73, 12.38], [0.0, 4.08, 13.07], [0.0, 1.38, 13.07], [2.14, 4.11, 14.55], [-6.42, 12.27, 14.55], [4.23, 5.47, 15.22], [-0.03, 2.79, 15.43], [-6.39, 11.01, 16.82], [2.12, 2.78, 17.11], [-0.06, 4.03, 17.91], [-0.03, 1.34, 17.56], [-8.44, 10.77, 19.65], [-6.33, 12.24, 19.39], [-6.36, 10.51, 21.16], [1.98, 3.97, 19.58], [2.14, 5.46, 7.38], [2.14, 8.19, 7.79], [0.0, 9.53, 8.31], [0.0, 6.85, 8.31], [-2.14, 4.15, 9.83], [2.14, 6.77, 9.83], [-0.0, 5.46, 10.45], [0.0, 8.19, 10.69], [2.14, 5.46, 12.19], [2.14, 8.19, 12.38], [0.0, 9.54, 13.07], [0.0, 6.84, 13.07], [-2.14, 4.11, 14.55], [2.14, 6.81, 14.55], [0.0, 5.47, 15.19], [0.08, 8.18, 15.54], [1.96, 5.71, 17.03], [-2.18, 2.79, 18.33], [-0.01, 9.6, 17.79], [-0.17, 6.91, 18.33], [-1.0, 4.28, 20.4], [-0.19, 2.16, 19.78], [1.67, 6.56, 20.24], [0.47, 8.87, 20.42], [0.58, 7.4, 32.92], [-1.88, 7.1, 33.03], [0.88, 4.99, 32.11], [3.46, 5.21, 31.84], [-1.08, 6.49, 30.6], [1.49, 6.71, 30.53], [-4.41, 15.59, 29.47], [1.6, 4.44, 29.4], [0.76, 7.26, 28.13], [-1.79, 7.03, 28.02], [0.88, 4.98, 27.0], [3.43, 5.21, 26.9], [-1.08, 6.49, 25.64], [1.48, 6.72, 25.51], [-4.44, 15.56, 24.52], [1.56, 4.46, 24.33], [0.8, 7.27, 23.11], [-1.8, 7.04, 23.1], [0.77, 5.04, 21.91], [3.36, 5.2, 21.97], [-1.56, 4.67, 32.92], [0.26, 9.83, 33.03], [-1.26, 2.26, 32.11], [1.32, 2.48, 31.84], [1.06, 9.22, 30.6], [-0.66, 3.98, 30.53], [-6.56, 12.86, 29.47], [-0.54, 1.71, 29.4], [-1.38, 4.53, 28.13], [0.35, 9.76, 28.02], [-1.26, 2.25, 27.0], [1.29, 2.49, 26.9], [1.06, 9.23, 25.64], [-0.66, 3.98, 25.53], [-6.55, 12.87, 24.54], [-0.55, 1.71, 24.34], [-1.37, 4.53, 23.16], [0.36, 9.78, 23.09], [-1.27, 2.3, 21.89], [1.27, 2.47, 21.95], [-4.77, 11.5, 32.92], [-7.23, 11.2, 33.03], [-4.47, 9.09, 32.11], [-1.89, 9.3, 31.84], [-6.43, 10.58, 30.6], [-3.87, 10.81, 30.53], [-1.2, 8.77, 29.47], [-3.75, 8.54, 29.4], [-4.59, 11.36, 28.13], [-7.15, 11.12, 28.02], [-4.47, 9.08, 27.0], [-1.92, 9.31, 26.9], [-6.44, 10.58, 25.63], [-3.87, 10.81, 25.52], [-1.2, 8.78, 24.53], [-3.77, 8.56, 24.34], [-4.53, 11.31, 23.12], [-7.17, 11.12, 23.13], [-4.5, 9.09, 21.89], [-1.94, 9.33, 22.0], [-2.63, 14.23, 32.92], [-5.09, 13.93, 33.03], [-2.33, 11.82, 32.11], [-4.04, 6.57, 31.84], [-4.29, 13.31, 30.6], [-6.01, 8.08, 30.53], [-3.34, 6.04, 29.47], [-1.61, 11.27, 29.4], [-6.73, 8.63, 28.13], [-5.01, 13.85, 28.02], [-2.33, 11.81, 27.0], [-4.06, 6.58, 26.91], [-4.29, 13.3, 25.64], [-6.01, 8.07, 25.51], [-3.35, 6.06, 24.54], [-1.63, 11.29, 24.31], [-6.71, 8.55, 23.11], [-5.01, 13.81, 23.01], [-2.28, 11.79, 21.76], [-3.96, 6.53, 21.86]], "largest_force_eV_per_A": 0.02}, "notes_on_the_results": {"warnings": ["The joined cell has rearranged, moving an atom of Cu in Cu₃Sn by 2.6 Å, and another search could end elsewhere."]}, "run_times": ["structure search with the learned potential PET-MAD and D3 (176 atoms): 379 s on 16 vCPUs (AMD EPYC).", "r²SCAN+rVV10 relaxation of a slab in our DFT code, 3 runs (80 to 176 atoms): 118 to 1,622 s each on 16 vCPUs (AMD EPYC, Intel Xeon).", "r²SCAN+rVV10 single point of a slab in our DFT code (176 atoms): 477 s on 60 vCPUs (AMD EPYC).", "r²SCAN+rVV10 single point of a slab in our DFT code, 2 runs (80 to 96 atoms): 112 to 182 s each on 16 vCPUs (AMD EPYC, Intel Xeon)."]}